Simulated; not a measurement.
{"formula": "LaHfNi4Al2", "space_group": "P-6m2", "property": "plasma frequency and Fermi velocity", "method": {"name": "r²SCAN", "program": "The DFT code and BoltzTraP2 26.3.1", "known_error": "In our tests on 28 metals, its plasma frequencies missed the measured ones by 13% in the median and were mostly too high, most of all in the magnets Fe and FeSn, at 1.7 and 2.6 times the measured."}, "notes": ["BoltzTraP2 interpolated the bands from 150 irreducible k-points. The sums over the Fermi surface are at 300 K, without spin–orbit coupling. The plasma frequency is Drude's, unscreened. All electrons are taken to have one mean free path λ, which isn't calculated. Correlations that make electrons heavier are left out."], "values": {"plasma_frequency_eV": 3.81, "rms_fermi_velocity_1e5_m_per_s": 3.44, "resistivity_times_mean_free_path_1e-16_ohm_m2": 13.9, "lowest_plasma_frequency_eV": 2.18, "highest_plasma_frequency_eV": 4.41, "resistivity_times_mean_free_path_along_best_axis_1e-16_ohm_m2": 10.5, "resistivity_times_mean_free_path_along_worst_axis_1e-16_ohm_m2": 37.9}, "structure": {"cell": {"a": 4.126, "c": 8.782}, "sites": [["La", "1a", 0, 0, 0], ["Hf", "1d", "1/3", "2/3", 0.5], ["Ni", "2g", 0, 0, 0.3464], ["Ni", "2h", "1/3", "2/3", 0.2119], ["Al", "2i", "2/3", "1/3", 0.2814]], "relaxed_in": "r²SCAN", "starting_structure": "a calculated one from the Open Quantum Materials Database"}, "ground_state": {"method": "r²SCAN", "program": "dft", "energy_above_hull_meV_per_atom": 49, "magnetic_order": "none"}, "notes_on_the_results": {"notes": ["The plasma frequency is 4.41 eV in the ab plane and 2.18 along c, with a root mean square of 3.81. On their own k-mesh, these sums have 0.76 states per eV and atom at the Fermi level.", "The resistivity times λ is 10.5 × 10⁻¹⁶ Ω m² in the ab plane and 37.9 along c, with a harmonic mean of 13.9."]}, "run_times": {"this_property": ["r²SCAN single point with band energies, 2 runs (8 atoms, 500 k-points): 20 s (bands at 64 k-points) and 25 s (bands at 150 k-points) on 4 vCPUs (AMD EPYC).", "r²SCAN single point with band energies (8 atoms, 500 k-points, bands at 320 k-points): 15 s on 16 vCPUs (AMD EPYC).", "BoltzTraP2, band interpolation and Boltzmann transport, 2 runs (8 atoms, 5 bands): 4 s (150 irreducible k-points) and 6 s (64 irreducible k-points) on 4 vCPUs (AMD EPYC).", "Together these used 7.7 vCPU-minutes."]}}